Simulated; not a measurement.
{"material": "amorphous Si₅₅Li₃₃Y₁₂ oxide", "nominal_atomic_percent": {"Li": 13.5, "O": 59.1, "Si": 22.49, "Y": 4.91}, "how_its_cells_were_made": "The learned potential PET-MAD-S 1.6 cooled 6 melts of about 98 atoms (starting temperature 3900 to 4300 K) at 110 to 120 K/ps, with its pressure corrected to DFT's, to 45% of their starting temperature, and then to 300 K in a few ps. VASP, in r²SCAN+rVV10 without spin, then relaxed each glass's atoms and volume at 0 K. Springs kept the hot anions from pairing. So fast a quench leaves more disorder than a real glass has, and the composition may really crystallise or unmix.", "cell": "Number 5 of 6. One cell's values scatter about the glass's.", "atoms_in_the_cell": {"Li": 13, "O": 58, "Si": 22, "Y": 5}, "structure": {"method": "A learned potential's quench, last relaxed in r²SCAN+rVV10 by our DFT code.", "cubic_cell_side_angstrom": 10.792, "positions_angstrom": {"Li": [[6.78, 0.71, 5.85], [4.79, 8.28, 4.71], [0.19, 9.53, 1.67], [8.78, 7.98, 9.56], [7.37, 4.53, 2.28], [7.24, 7.13, 7.31], [0.52, 6.45, 4.05], [9.1, 3.34, 8.7], [0.58, 4.81, 8.16], [1.4, 4.2, 5.21], [3.4, 0.32, 2.34], [0.38, 1.66, 7.33], [2.81, 9.31, 9.64]], "O": [[3.82, 6.7, 2.51], [10.31, 4.81, 4.75], [0.08, 10.41, 0.02], [8.38, 8.83, 4.23], [5.89, 7.58, 0.67], [3.66, 2.69, 10.36], [7.5, 10.3, 7.23], [9.94, 2.06, 10.07], [4.91, 0.39, 6.37], [4.42, 6.32, 4.97], [9.52, 8.48, 7.65], [2.28, 8.76, 7.23], [2.1, 5.35, 4.01], [4.5, 8.47, 9.46], [8.32, 9.31, 1.64], [5.93, 3.54, 1.47], [0.51, 4.33, 9.91], [1.56, 1.98, 9.05], [9.13, 6.14, 6.71], [3.35, 6.28, 7.41], [8.26, 10.74, 10.21], [6.01, 10.22, 0.83], [10.24, 3.7, 7.18], [0.04, 7.82, 5.34], [3.5, 2.42, 5.23], [10.55, 10.24, 3.44], [3.87, 2.49, 7.81], [3.67, 2.31, 2.11], [6.0, 1.94, 3.47], [1.48, 7.91, 1.9], [3.7, 0.23, 9.16], [8.25, 6.82, 2.39], [1.14, 2.62, 4.19], [5.91, 2.71, 6.25], [9.92, 0.23, 8.29], [5.42, 7.91, 6.63], [7.96, 4.06, 5.84], [7.81, 1.13, 1.65], [9.78, 10.37, 5.87], [1.31, 2.48, 0.87], [8.02, 5.05, 0.51], [10.36, 5.39, 1.82], [1.55, 0.89, 6.17], [3.84, 9.18, 1.76], [6.16, 8.58, 2.96], [2.67, 4.68, 1.1], [5.29, 5.87, 9.62], [2.93, 8.47, 4.15], [6.97, 7.91, 9.03], [5.88, 5.35, 6.91], [2.05, 7.39, 9.55], [4.62, 4.32, 3.54], [2.52, 0.31, 3.88], [0.74, 6.58, 7.53], [9.78, 7.08, 0.03], [8.12, 0.66, 4.22], [8.45, 3.12, 3.12], [7.26, 3.61, 8.38]], "Si": [[7.79, 8.3, 2.82], [2.85, 3.13, 0.93], [5.65, 7.41, 9.83], [7.6, 1.77, 3.13], [9.26, 10.22, 4.33], [4.72, 6.45, 6.55], [9.84, 0.38, 9.94], [10.29, 7.31, 6.73], [3.63, 5.6, 3.72], [6.73, 3.95, 6.89], [2.9, 8.06, 2.62], [3.21, 1.72, 9.08], [5.04, 3.03, 2.69], [9.07, 10.04, 7.29], [9.46, 4.61, 6.09], [0.63, 2.77, 10.17], [4.48, 1.93, 6.41], [9.08, 6.11, 1.09], [7.6, 10.55, 0.87], [5.4, 8.85, 1.5], [2.15, 1.55, 4.81], [2.19, 7.34, 7.95]], "Y": [[1.46, 9.62, 5.28], [5.39, 9.71, 7.96], [6.27, 4.21, 10.27], [10.57, 3.56, 2.94], [1.21, 6.25, 0.38]]}}, "density": {"method": "The volume that VASP's r²SCAN+rVV10 gave after the learned potential's quench.", "known_error": "It was 4% from the measured density (root mean square) in 45 oxide glasses and dense films.", "g_per_cm3": 2.75}, "thermal_conductivity": {"method": "Calculated by the harmonic theory of Allen and Feldman, in r²SCAN+rVV10 without spin, by our plane-wave PAW DFT code. That relaxed the cell's atoms again at its volume, to 0.003 eV/Å, and found its force constants by perturbation theory, at 500 eV and Γ. They were interpolated to 4×4×4 wavevectors, with the long-ranged forces of the Born charges. A mode's diffusivity sums its couplings to the others by the heat flux, and we gave that sum's delta function a Gaussian's standard deviation of 1.4 meV, which is four spacings of the lower half of the modes. The modes have Bose–Einstein statistics, and the structure is frozen at every temperature. Anharmonicity, the long free paths of sound waves, any electrons' heat and a film's interfaces are left out.", "known_error": "It usually reads low, and it failed its check on films. For about 55 bulk oxide glasses at room temperature, it gave a median 0.8 of the measured value, and 0.65 to 1.1 for eight in ten. About a quarter of those were measured as diffusivities, which we multiplied by our own heat capacities. For 19 oxide and nitride films the median was 0.8 too, but that range was 0.5 to 1.6, and it predicted the changes between one laboratory's films no better than assuming none. In–Zn and In–Ga–Zn oxides read 0.45 to 0.75, and no oxide of Hf or Zr could be checked. Other temperatures are nearly unchecked, and the cold values can be much lower still, as Si₃N₄'s was at 100 K.", "at_300_k_w_per_m_k": 0.831, "along_x_y_and_z_at_300_k_w_per_m_k": [0.883, 0.839, 0.77], "by_temperature_w_per_m_k": {"100 K": 0.41, "150 K": 0.571, "200 K": 0.685, "250 K": 0.768, "300 K": 0.831, "400 K": 0.916, "500 K": 0.969, "600 K": 1.0}}, "dielectric_response": {"method": "Perturbation theory in r²SCAN+rVV10 by our DFT code, on a shifted 2×2×2 mesh, with the ions' part from the harmonic modes at Γ. One soft mode can dominate that part in a cell.", "known_error": "These weren't themselves checked against measurements. In 356 oxide cells both constants were a median 2% above those of a method in VASP, whose static constant erred by about 25% against measured oxides. That one was 1.6 to 1.8 times too high for five of nine films with much La or Zr, and only 0.4 to 0.6 of the four highest measured constants, those of Nb₂O₅, SrTa₂O₆, LaLuO₃ and a bismuth borate.", "electronic_dielectric_constant": 2.53, "static_dielectric_constant": 7.31, "mean_born_charges_e": {"Li": 1.06, "O": -1.73, "Si": 3.12, "Y": 3.55}}, "run_times": ["r²SCAN+rVV10 relaxation, perturbation theory with a field and Allen–Feldman sums in our DFT code (98 atoms): 474 s on 16 vCPUs (AMD EPYC)."]}